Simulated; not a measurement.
{"material": "amorphous Si₈₈Al₁₂ oxynitride with 85% N", "family": "silicate glasses and oxynitrides", "design": {"base": "Si", "second": "Al", "second_percent": 12, "third": null, "third_percent": 0, "fourth": null, "fourth_percent": 0, "nitrogen": 85}, "nominal_atomic_percent": {"Al": 5.08, "N": 49.0, "O": 8.65, "Si": 37.27}, "method": "One cell of this glass, which learned potentials quenched from the melt and DFT then relaxed. One cell's values scatter about the glass's. Springs kept the hot anions from pairing. So fast a quench leaves more disorder than a real glass has, and the composition may really crystallise or unmix. VASP then calculated the cells in r²SCAN+rVV10 at one k-point, without spin. A cell counts as relaxed if no force is over 0.15 eV/Å. A learned potential proposes how the ions follow a strain or a field, and directions in which it slides are pinned. That can leave one cell's modulus a fifth too high. The moduli are Voigt's averages, an upper bound. Neighbours are counted within 1.32 times the cation's usual distance to its three nearest anions, and their means are over the cations. The mean bond length averages each kind of bond's median. The formation energy is from the elements' crystals and molecules, whose runs had their own cutoff and k-meshes, with no correction. The electrons' responses are plain r²SCAN's. The spectrum is of independent electrons on a finer mesh, with the empty bands raised by HSE06's shift. Tauc's line is fitted where α is 30,000 to 200,000 per cm, and no gap is given where it ends well below the cells' lowest transitions. The index is at 633 nm, from ε∞ in a finite field, with that spectrum's dispersion.", "check_against_measurements": {"summary": "Against measurements on dense films and bulk glasses of oxides and oxynitrides, this method's mean error, and its root-mean-square error in a change, were: density 1% low and 5% (45 cases); Young's modulus 18% low and 21% (29 cases); index 1% high and 3% (34 cases); dielectric constant κ 3% low and 37% (76 cases); Tauc gap 13% low and 23% (31 cases, and 1 with no value). Over amorphous materials of all sorts, they were 1% high and 2% for 50 bond lengths, and 1% high and 13% for 53 coordination numbers. No formation energy or thermal conductivity was compared.", "properties": {"density": {"bar": "met", "least_change_taken_as_resolved": "12%"}, "Young's modulus": {"bar": "missed, with an error in a change of 21% (23% among films), against a bar of 11% and 64% for predicting no change", "least_change_taken_as_resolved": "26%"}, "refractive index": {"bar": "missed, with an error in a change of 4.1% among films, against a bar of 3.5% and 19% for predicting no change", "least_change_taken_as_resolved": "7%"}, "dielectric constant κ": {"bar": "missed, with an error in a change of 37% (45% among films), against a bar of 15% and 90% for predicting no change", "least_change_taken_as_resolved": "45%"}, "Tauc gap": {"bar": "missed, with an error in a change of 23%, against a bar of 9% and 39% for predicting no change", "least_change_taken_as_resolved": "26%"}, "mean bond length": {"bar": "missed, with an error in a change of 2.7% among films, against a bar of 2% and 22% for predicting no change", "least_change_taken_as_resolved": "4%"}, "mean coordination number": {"bar": "missed, with an error in a change of 13% (15% among films), against a bar of 10% and 69% for predicting no change", "least_change_taken_as_resolved": "17%"}}}, "atoms_in_the_cell": {"Al": 5, "N": 47, "O": 9, "Si": 36}, "density_g_per_cm3": 2.986, "youngs_modulus_gpa": 238.473, "mean_coordination": 4.024, "mean_bond_length_angstrom": 1.743, "formation_energy_ev_per_atom": -1.414, "static_dielectric_constant": 7.681, "refractive_index": 1.951, "tauc_gap_ev": 5.036, "bulk_modulus_gpa": 144.304, "shear_modulus_gpa": 97.37, "electronic_dielectric_constant": 3.713, "hse06_gap_between_levels_at_gamma_ev": 4.621, "failures": [], "structure_from_the_learned_potential": {"cubic_cell_side_angstrom": 10.288, "positions_angstrom": {"Al": [[7.187, 8.875, 9.472], [6.701, 4.041, 2.115], [8.352, 6.795, 0.77], [8.468, 6.585, 3.434], [7.362, 4.596, 5.224]], "N": [[0.926, 2.703, 6.298], [9.898, 2.895, 2.471], [7.904, 8.008, 2.204], [1.056, 9.333, 9.055], [8.812, 7.995, 9.728], [0.441, 8.651, 2.0], [5.933, 0.959, 5.707], [8.531, 2.355, 4.729], [5.945, 9.103, 0.588], [3.399, 2.642, 6.152], [4.636, 1.119, 0.859], [9.101, 4.722, 6.0], [7.941, 9.894, 5.487], [2.479, 0.096, 6.675], [6.05, 3.459, 5.915], [2.481, 3.993, 3.869], [6.033, 7.629, 8.397], [3.149, 9.217, 1.737], [0.429, 6.951, 7.655], [5.996, 9.955, 3.225], [7.049, 2.217, 2.397], [3.845, 9.243, 9.175], [7.051, 5.382, 3.545], [9.348, 7.932, 4.231], [1.072, 0.887, 1.105], [8.426, 7.536, 6.78], [2.256, 6.662, 2.754], [4.535, 2.09, 3.631], [4.899, 4.514, 2.377], [4.181, 6.099, 4.648], [6.518, 5.848, 6.318], [6.484, 4.76, 8.763], [3.29, 7.398, 7.15], [9.28, 5.042, 8.743], [9.763, 5.957, 2.207], [3.049, 8.531, 4.592], [5.66, 8.34, 5.729], [2.699, 2.837, 1.532], [2.343, 1.35, 8.96], [1.954, 4.977, 8.461], [5.091, 7.46, 2.701], [8.561, 1.974, 7.106], [0.858, 6.694, 0.038], [1.81, 5.428, 5.714], [4.201, 6.281, 9.597], [0.506, 3.92, 0.428], [8.038, 4.556, 0.878]], "O": [[6.628, 6.532, 0.551], [4.227, 4.782, 7.439], [4.04, 3.451, 9.633], [0.373, 9.335, 5.889], [1.568, 0.171, 3.761], [7.667, 2.588, 9.521], [9.008, 0.278, 2.871], [7.437, 0.081, 8.653], [9.774, 1.269, 9.326]], "Si": [[6.267, 9.748, 4.956], [8.62, 1.873, 3.077], [9.574, 4.344, 1.576], [0.13, 7.852, 9.194], [4.384, 9.728, 0.506], [9.508, 3.021, 6.087], [0.856, 6.963, 1.763], [2.565, 5.681, 4.157], [3.685, 3.375, 2.83], [3.444, 7.979, 2.906], [5.791, 4.601, 7.133], [8.309, 1.401, 8.661], [4.107, 7.58, 5.572], [6.717, 7.406, 6.771], [1.602, 9.923, 2.172], [4.25, 7.692, 8.57], [2.525, 9.872, 8.315], [1.909, 6.232, 7.206], [2.237, 1.763, 7.033], [1.838, 9.638, 5.19], [4.938, 2.298, 5.35], [6.281, 8.59, 2.152], [9.279, 6.002, 7.209], [3.487, 2.173, 0.155], [9.153, 8.694, 5.696], [0.829, 0.583, 9.751], [7.664, 1.276, 5.837], [2.15, 3.703, 5.531], [0.611, 5.138, 9.526], [7.926, 4.181, 9.479], [5.918, 6.184, 9.487], [5.614, 1.254, 2.533], [1.009, 2.604, 1.473], [9.235, 8.95, 2.842], [5.327, 5.873, 3.348], [3.569, 4.823, 8.916]]}}, "structure_relaxed_by_dft": {"cubic_cell_side_angstrom": 10.271, "positions_angstrom": {"Al": [[7.177, 8.849, 9.47], [6.69, 4.032, 2.11], [8.316, 6.745, 0.81], [8.467, 6.577, 3.45], [7.349, 4.594, 5.214]], "N": [[0.918, 2.702, 6.301], [9.879, 2.893, 2.461], [7.882, 7.991, 2.232], [1.03, 9.324, 9.04], [8.78, 7.937, 9.741], [0.439, 8.636, 1.991], [5.914, 0.959, 5.696], [8.528, 2.336, 4.722], [5.939, 9.086, 0.589], [3.387, 2.633, 6.132], [4.64, 1.118, 0.852], [9.09, 4.721, 5.965], [7.92, 9.875, 5.487], [2.486, 0.097, 6.662], [6.033, 3.465, 5.885], [2.462, 3.979, 3.853], [6.026, 7.623, 8.397], [3.147, 9.212, 1.735], [0.424, 6.937, 7.651], [5.977, 9.938, 3.223], [7.044, 2.212, 2.39], [3.831, 9.227, 9.164], [7.045, 5.375, 3.535], [9.369, 7.913, 4.236], [1.056, 0.888, 1.099], [8.42, 7.533, 6.777], [2.256, 6.653, 2.748], [4.524, 2.088, 3.617], [4.891, 4.502, 2.368], [4.172, 6.077, 4.644], [6.521, 5.842, 6.318], [6.467, 4.755, 8.757], [3.282, 7.383, 7.14], [9.272, 5.004, 8.706], [9.746, 5.959, 2.194], [3.043, 8.517, 4.589], [5.65, 8.317, 5.723], [2.693, 2.827, 1.51], [2.344, 1.339, 8.943], [1.954, 4.955, 8.431], [5.082, 7.449, 2.708], [8.517, 1.991, 7.096], [0.879, 6.683, 0.026], [1.798, 5.421, 5.696], [4.185, 6.267, 9.576], [0.515, 3.926, 0.426], [8.032, 4.565, 0.871]], "O": [[6.589, 6.512, 0.583], [4.22, 4.767, 7.413], [4.041, 3.438, 9.605], [0.373, 9.351, 5.883], [1.568, 0.184, 3.749], [7.638, 2.579, 9.525], [8.994, 0.275, 2.865], [7.468, 0.066, 8.651], [9.792, 1.336, 9.276]], "Si": [[6.249, 9.73, 4.952], [8.607, 1.869, 3.069], [9.568, 4.346, 1.572], [0.114, 7.832, 9.192], [4.381, 9.713, 0.505], [9.484, 3.019, 6.076], [0.864, 6.954, 1.747], [2.556, 5.666, 4.142], [3.671, 3.366, 2.812], [3.439, 7.972, 2.905], [5.786, 4.593, 7.119], [8.304, 1.412, 8.651], [4.096, 7.56, 5.565], [6.713, 7.401, 6.77], [1.593, 9.912, 2.159], [4.241, 7.681, 8.559], [2.51, 9.84, 8.297], [1.9, 6.221, 7.191], [2.236, 1.759, 7.025], [1.839, 9.632, 5.178], [4.924, 2.298, 5.332], [6.267, 8.573, 2.153], [9.263, 5.986, 7.188], [3.489, 2.159, 0.138], [9.145, 8.686, 5.689], [0.824, 0.594, 9.73], [7.642, 1.273, 5.826], [2.135, 3.697, 5.517], [0.616, 5.129, 9.492], [7.913, 4.172, 9.461], [5.898, 6.173, 9.493], [5.61, 1.247, 2.529], [1.007, 2.607, 1.462], [9.226, 8.933, 2.844], [5.316, 5.862, 3.34], [3.564, 4.809, 8.893]]}}, "run_times": ["melt and quench on the learned potential PET-MAD-S 1.6 (with VASP's single points, to correct its pressure), 6 runs (97 to 99 atoms): 3,211 to 5,155 s each on 4 vCPUs (AMD EPYC, Intel Xeon).", "r²SCAN+rVV10 relaxation in VASP, 6 runs (97 to 99 atoms): 229 to 474 s each on 16 vCPUs (AMD EPYC, Intel Xeon).", "r²SCAN response to a field in VASP, 4 runs (97 to 99 atoms): 628 to 1,047 s each on 16 vCPUs (AMD EPYC).", "r²SCAN+rVV10 force constants in VASP, 4 runs (97 to 99 atoms): 467 to 912 s each on 16 vCPUs (AMD EPYC, Intel Xeon).", "r²SCAN+rVV10 elastic constants in VASP, 6 runs (97 to 99 atoms): 535 to 851 s each on 16 vCPUs (AMD EPYC, Intel Xeon).", "HSE06 levels in VASP, 4 runs (97 to 99 atoms): 86 to 167 s each on 16 vCPUs (AMD EPYC, Intel Xeon).", "r²SCAN optical spectrum in VASP, 4 runs (97 to 99 atoms): 332 to 501 s each on 16 vCPUs (AMD EPYC)."]}